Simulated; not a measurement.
{"step": "TiF2* → TiF* + F*", "face": "Al₃Ti(110)", "about": "Part of a network of reactions for the thermal atomic layer deposition of Al3Ti on itself. The slab was cut from the crystal at rev-vdW-DF2's lattice (a = 3.833, c = 8.610 Å), and is 8.1 Å thick, with its lowest 57% of atoms held and Al outermost. In rev-vdW-DF2 it had the lowest surface energy of 23 endings of 9 low-index faces that aren't polar, each in its smallest cell, at chemical potentials midway between those of the film's equilibria with its two neighbouring solids. In rev-vdW-DF2's tests of this slab with Cl, CO and an adatom, a finer k-mesh than the energies' moved an energy of adsorption by up to 0.03 eV (1.9%), a wider cell (where the site was the same) by 0.007 eV (0.5%), and more held layers by 0.07 eV (4.5%), where the percentages are of those energies' mean size.", "method": "Plane-wave PAW DFT in our DFT code. rev-vdW-DF2 made the structures and vibrations, from starts that learned potentials proposed, and r²SCAN+rVV10, optB88-vdW and RPBE are single points on those structures. optB88-vdW is close kin to rev-vdW-DF2, so their agreement shows little, and RPBE has no dispersion, so it binds large fragments too weakly. A star marks what is adsorbed. Each fragment is alone in its cell on a clean face, where a film that grows is crowded and rough. Energies are electronic, with no zero-point energy unless they say so. The slab is Al66Ti18, with its lowest 48 atoms held, in a cell of 1.40 nm² by 25 Å, with a dipole correction. Its k-mesh is 2×2 shifted for structures and 3×3 shifted for energies, which are extrapolated from a Gaussian smearing of 0.2 eV. Each energy had a search for lower electronic states. rev-vdW-DF2's also tested for a magnet, and the other methods have spin only where it found one. Wavenumbers are with the slab held still, so by the reduced mass the stretch of a bond to one of its atoms is too low, by up to about half where that atom is much the lighter. Reactants and products are each at their lowest found, and apart, from runs that aren't among those timed here. Atoms count as bonded within 1.22 times the sum of their covalent radii plus 0.1 Å, and hollows of different stacking aren't told apart.", "search": "The learned potential PET-MAD began 18 scans and 40 guesses with the bonds half made, and refined the lowest, which it also tried at 24 other places. Another learned potential climbed from 32 copies of the lowest tops. DFT tried 4 of the lowest paths, and a lower one may exist. Moves between sites and conformers are taken to be faster than the step. One calculator jumped between all these structures, which is the likely cause of any warning on its trajectory's energy.", "known_errors": ["Against 15 barriers of small molecules on Ru, Rh, Ir and NiAl, derived from measurements (three are those of functionals that match molecular beams, one of them RPBE), the mean absolute error was 0.41 eV (46% of the mean size) in rev-vdW-DF2, 0.50 (55%) in r²SCAN+rVV10, 0.35 (39%) in optB88-vdW and 0.16 (18%) in RPBE. On average rev-vdW-DF2 put the 7 from the gas 0.56 eV (77%) too low, the 5 splittings on the surface 0.29 eV (31%) too low and the 3 recombinations 0.28 eV (22%) too high. In rev-vdW-DF2, 29 differences between them of over 0.2 eV (0.87 on average) were 58% off, and 86% had the right sign. So rev-vdW-DF2 missed our pass mark (0.2 eV and 25%, with differences under 50% off and 85% right in sign). RPBE met it. Trends between faces are barely tested. No measured case had a halogen, a precursor or a large ligand, or was on Mo or a silicide.", "In all 26 whole reactions that were checked against tabulated enthalpies (of metal halides, carbonyls and RuO₄), all four methods put the way from the gaseous precursor to the film too far uphill, by a mean 1.6 to 1.9 eV a molecule (47% to 57% of the mean size). Their spread doesn't show this error, and how it's shared among the steps is unknown.", "A random 162 steps were searched again on PET-MAD alone, about three times as hard and from another seed. In rev-vdW-DF2 its top was over 0.1 eV lower (about 14% of a typical barrier) in 24, and that much higher in 11. Only 10 of the lower ones were converged saddles that lead to the products, and those were at most 0.5 eV lower.", "As a test of the program alone, VASP made r²SCAN+rVV10 single points on the same structures for 1099 steps of smaller fragments without spin. Its barriers differed from our DFT code's by a mean 0.004 eV (0.6% of their mean size), and by at most 0.03."], "outcome": "The top is a saddle that was converged on DFT's forces, with a negative curvature along its mode. DFT relaxations from its two sides gave the structures before and after it. Those could stop at 0.05 eV/Å, so either may be a shelf and no true minimum.", "top_above_the_reactants_eV": {"rev-vdW-DF2": 1.07, "r²SCAN+rVV10": 0.98, "optB88-vdW": 1.08, "RPBE": 0.76, "range": "0.32 eV, 33% of their mean size (0.10 eV without RPBE)"}, "reaction_energy_eV": {"rev-vdW-DF2": 0.7, "r²SCAN+rVV10": 0.54, "optB88-vdW": 0.72, "RPBE": 0.44, "range": "0.28 eV, 47% of their mean size (0.18 eV without RPBE)", "signs": "agree"}, "rates": {"about": "By transition-state theory, at kT/h over the highest in free energy of the top and the two sides, with no tunnelling, diffusion or count of equivalent paths. Where two fragments meet, a constant is per site, and is to be multiplied by both coverages. The adsorbate's atoms vibrate harmonically on a rigid slab, with imaginary modes and those under 50 cm⁻¹ raised to that, which understates the entropy of what is loosely bound.", "°C": [200, 300, 400], "forward": {"rev-vdW-DF2_zero_point_change_to_the_top_eV": -0.02, "rev-vdW-DF2_prefactor_over_the_top_at_300_°C_per_s": "4.7e+13", "log10_rate_constant_per_s": {"rev-vdW-DF2": [2.4, 4.4, 5.8], "r²SCAN+rVV10": [3.4, 5.2, 6.5], "optB88-vdW": [2.3, 4.3, 5.7], "RPBE": [5.7, 7.2, 8.2], "range": [3.4, 2.9, 2.5], "range_without_RPBE": [1.1, 0.9, 0.8]}}, "backward": {"rev-vdW-DF2_zero_point_change_to_the_top_eV": -0.01, "rev-vdW-DF2_prefactor_over_the_top_at_300_°C_per_s": "7.4e+12", "log10_rate_constant_per_s": {"rev-vdW-DF2": [8.9, 9.6, 10.1], "r²SCAN+rVV10": [8.2, 9.1, 9.6], "optB88-vdW": [9.0, 9.7, 10.2], "RPBE": [9.5, 10.1, 10.5], "range": [1.3, 1.0, 0.9], "range_without_RPBE": [0.8, 0.6, 0.6]}}}, "in_rev-vdW-DF2": {"apart": {"TiF2*": "Ti to 4 Al and 1 Ti; F to 1 Al (×2)", "TiF*": "Ti to 5 Al", "F*": "F to 2 Al"}, "along_the_path": {"before": {"eV_against_the_top_on_the_structures_mesh": -0.78, "parting_Ti1–F3_Å": 1.96, "bonded": "Ti to 5 Al; F to 1 Al"}, "top": {"eV_against_the_top_on_the_structures_mesh": 0.0, "parting_Ti1–F3_Å": 3.34, "bonded": "Ti to 5 Al; F to 1 Al"}, "after": {"eV_against_the_top_on_the_structures_mesh": -0.31, "parting_Ti1–F3_Å": 3.78, "bonded": "Ti to 5 Al; F to 2 Al"}}, "at_the_top": {"bonds_to_the_slab_Å": {"Ti1–Al(s)": [2.67, 2.75, 2.8, 2.83, 2.9], "F3–Al(s)": [1.73]}, "own_bonds_Å": {"Ti1–F2": 1.79}, "bader_charge_e": -0.39, "bader_charges_e": {"Ti1": 1.18, "F2": -0.65, "F3": -0.91}, "work_function_eV": {"clean": 4.3, "with_it": 4.94}, "moment_of_the_cell_μB": 0.82, "largest_move_of_a_slab_atom_Å": 0.25, "wavenumbers_cm-1": "73i 49 73 74 121 165 188 510 685", "structure_Å": "Ti1 0.00 0.00 1.32; F2 0.17 -0.03 3.10; F3 -2.16 2.49 1.80; Al(s) -0.17 0.05 -1.35; Al(s) 1.18 -2.12 0.03; Al(s) -1.49 2.24 0.23; Al(s) -1.49 -2.05 0.07; Al(s) 1.17 2.19 0.03"}}, "run_times": ["a search for a fragment's poses with the learned potential PET-MAD (87 atoms): 446 s on 16 vCPUs (Intel Xeon).", "a search for a step's saddles with the learned potential PET-MAD (87 atoms): 534 s on 16 vCPUs (Intel Xeon).", "rev-vdW-DF2 search for a saddle and its ends in our DFT code, with the learned potential PET-MAD choosing the steps, 2 runs (87 atoms): 1,186 to 1,967 s each on 16 vCPUs (AMD EPYC, Intel Xeon).", "rev-vdW-DF2 relaxation of a slab in our DFT code (84 atoms): 22 s on 16 vCPUs (AMD EPYC).", "rev-vdW-DF2 single point on a slab in our DFT code, with a search for lower electronic states, 3 runs (84 to 87 atoms): 16 to 228 s each on 16 vCPUs (AMD EPYC).", "r²SCAN+rVV10 single point on a slab in our DFT code, with a search for lower electronic states, 2 runs (84 to 87 atoms): 87 to 775 s each on 16 vCPUs (AMD EPYC).", "optB88-vdW single point on a slab in our DFT code, with a search for lower electronic states, 2 runs (84 to 87 atoms): 23 to 203 s each on 16 vCPUs (AMD EPYC).", "RPBE single point on a slab in our DFT code, with a search for lower electronic states, 2 runs (84 to 87 atoms): 21 to 93 s each on 16 vCPUs (AMD EPYC).", "searches for saddles and their ends with a learned potential, and not DFT (87 atoms): 14 s on one shared H100.", "rev-vdW-DF2 force constants of an adsorbate by finite differences in our DFT code (87 atoms): 322 s on 16 vCPUs (AMD EPYC)."]}